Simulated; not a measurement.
{"formula": "AlSiP3", "space_group": "Pnma", "property": "point defect", "of": {"defect": "N on P's site", "site": ["P", "4c", 0.1136, 0.25, 0.0878]}, "method": {"name": "r²SCAN supercell at one k-point, searched from several starting structures in PBEsol, corrected for its size, and set against HSE06's band edges", "program": "VASP 6.6.1, with our DFT code for the band edges and the permittivity, and pydefect 0.10.1 for the correction", "known_error": "This sort of defect wasn't checked systematically, but donors' levels deeper than 0.1 eV were 0.4 eV from measured ones on average, and anion vacancies' 0.6 eV; formation energies were 0.5 eV off for Schottky and Frenkel pairs, nearly all in halides, and a like calculation of neutral oxygen vacancies was 0.8 eV off."}, "notes": ["N₂ is taken as no richer than at 1000 K and 1 bar, and all else is at 0 K.", "An electron that might trap itself beside it wasn't sought. Only the nearest neighbours are listed, so longer bonds may be left out."], "caution": "Some of these results are doubtful; see the notes after them.", "values": {"host_band_gap_eV": 0.87, "stable_charges": [0], "transition_levels": [], "formation_energy_with_fermi_level_at_valence_band_top_eV": {"0": 1.86}, "formation_energy_with_fermi_level_in_mid_gap_eV": 1.86, "growth_for_these_energies": {"favours_the_defect": "most", "chemical_potentials_from_elements_at_0_K_eV": {"N": -1.89, "P": 0.0}, "in_equilibrium_with": ["the phases into which the crystal would decompose, in its place", "elemental P", "solid SiP₂ from the Materials Project", "solid Si₃N₄ from the Materials Project"]}}, "structure": {"cell": {"a": 5.886, "b": 9.886, "c": 6.114}, "sites": [["Al", "4a", 0, 0, 0], ["Si", "4c", 0.0001, 0.25, 0.4378], ["P", "4c", 0.1136, 0.25, 0.0878], ["P", "8d", 0.1101, 0.0588, 0.6068]], "relaxed_in": "r²SCAN", "starting_structure": "a measured one from the Crystallography Open Database"}, "ground_state": {"method": "r²SCAN", "program": "our DFT code", "energy_above_hull_meV_per_atom": 12, "magnetic_order": "none"}, "notes_on_the_results": {"notes": ["Charges from +2 to −2 were calculated, in a supercell of 80 atoms whose images lie 11.8 Å apart. There, at one mean-value k-point, away from Γ, VASP relaxed 19 defect structures with PBEsol, and then, with r²SCAN, the best at each charge that the defect held. A relaxation stops, often at its first step in the second functional, once it is predicted to gain under 4 meV more in the first or 8 meV in the second, and that gain is counted. One that runs out of steps may have up to 50 meV left. The size correction (after Kumagai and Oba) uses a static permittivity of 15 to 22 by axis. Of two sites it is on the one that is lowest at a charge of 0, by 0.12 eV in PBEsol. Its other charges were started only there, and on another site its levels may differ.", "Aligned by the mean electrostatic potential, HSE06's valence-band top lies 0.26 eV below r²SCAN's, and its conduction-band bottom 0.08 eV above r²SCAN's, whose gap is 0.53 eV with the supercell's settings. Unless it is said below, a deep level stays put while those edges move, so its depth changes by that edge's shift.", "The defect is neutral at every Fermi level, with no level in the gap.", "At a charge of 0, it has 2 Si at 1.77 Å and 1 Al at 2.05 Å, where P had 2 Si at 2.24 to 2.28 Å and 2 Al at 2.62 Å (of which 1 Al is now 3.43 Å away), and lies 0.5 Å off the site.", "These energies put the crystal 12 meV per atom above its competing phases of other formulas, which is within the functional's error, so it is taken as level with them, which narrows the chemical potentials' range or fixes them.", "With the Fermi level at the valence-band top, the formation energy is 5.02 eV at a charge of −2. By these runs that charge is never stable, and in a larger cell the defect may not keep it.", "The remaining notes are on the crystal's structure and ground state.", "At its size, the gap in r²SCAN is typically 20 to 40% too narrow, by our tests, and can be under half the real one."]}, "run_times": {"this_property": ["Our DFT code, r²SCAN single point (20 atoms, 36 k-points): 7 s on 4 vCPUs (AMD EPYC).", "Our DFT code, HSE06 single point with band energies (20 atoms, 75 k-points, bands at 6 k-points): 4.6 min on 16 vCPUs (AMD EPYC).", "Our DFT code, r²SCAN single point with band energies (20 atoms, 75 k-points, bands at 4 k-points): 11 s on 4 vCPUs (AMD EPYC).", "Our DFT code, r²SCAN DFPT Γ-point phonons, permittivity and Born charges with their ground state (20 atoms, 48 k-points, 280-point k-mesh for the density and further k-points of its own for the field's response): 88 s on 16 vCPUs (AMD EPYC).", "pydefect, finite-size charge corrections, 16 runs: 2 to 3 s each on 4 vCPUs (AMD EPYC), summing to 40 s.", "Its runs, timed or not, include those on the perfect crystal, and any on an element, but not those behind its hull of competing phases."]}}